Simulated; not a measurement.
{"formula": "YCuMgSe3", "space_group": "P2_1/m", "property": "Seebeck coefficient against doping and temperature", "of": {"carriers": "electrons"}, "method": {"name": "Boltzmann equation at a constant relaxation time, on r²SCAN's bands with spin–orbit coupling", "program": "The DFT code and BoltzTraP2 26.3.1", "known_error": "In our tests on 18 doped crystals with gaps under 1 eV in r²SCAN, it missed 76 measured coefficients by 24 μV/K in the median, and nine in ten by under 100. Our checks add no k-points between the lines that a note describes, so a value can occasionally be off by several times what they show, above all where many bands cross near an edge, as in a supercell."}, "notes": ["Each mass is that of one parabolic band with as many electrons and the same conductivity or Seebeck coefficient. Those are of the electrons alone, and count the undoped crystal's own among them.", "The values without an axis are for grains of all orientations side by side. In so low a symmetry the axes are the conductivity's principal ones, which are found anew at each doping and temperature.", "While one sign of carrier conducts, the coefficient depends on how the relaxation time changes with energy, and not on its length. The second set of values has scattering in proportion to the density of states, which in doped crystals missed measurements by more, nearly always falling short, and sometimes had the wrong sign.", "Doping only moves the Fermi level in the static crystal's bands, which is crude at 10²¹ per cm³. Phonon drag and polarons are left out, and whether the crystal can be so doped or so heated isn't calculated.", "The remaining notes are on the crystal's structure and ground state.", "r²SCAN puts Cu's and Ag's filled d levels too high, so such a compound's gap is typically 0.6 to 1.1 eV too narrow, and can close."], "caution": "Some of these results are doubtful; see the notes after them.", "structure": {"cell": {"a": 7.86, "b": 3.864, "c": 8.672, "beta": 102.26}, "sites": [["Y", "2e", 0.185, 0.25, 0.2451], ["Cu", "2e", 0.0768, 0.25, 0.5764], ["Mg", "2e", 0.6618, 0.25, 0.1612], ["Se", "2e", 0.0919, 0.25, 0.8615], ["Se", "2e", 0.5824, 0.25, 0.8463], ["Se", "2e", 0.7506, 0.25, 0.4873]], "relaxed_in": "r²SCAN", "starting_structure": "a calculated one from the Alexandria database"}, "values": {"net_doping_per_cm3": [1e+18, 1e+19, 1e+20, 1e+21], "seebeck_coefficient_microvolt_per_K": {"300 K": [-408, -217, -71, null], "600 K": [-498, -303, -128, null], "900 K": [-510, -356, -173, null]}, "seebeck_coefficient_with_scattering_by_density_of_states_microvolt_per_K": {"300 K": [-362, -175, -42, null], "600 K": [-448, -254, -85, null], "900 K": [-486, -301, -119, null]}, "seebeck_coefficient_by_axis_microvolt_per_K": {"best conducting": {"300 K": [-407, -216, -70, null], "600 K": [-497, -301, -126, null], "900 K": [-540, -353, -169, null]}, "second": {"300 K": [-408, -217, -71, null], "600 K": [-500, -304, -131, null], "900 K": [-468, -362, -182, null]}, "third": {"300 K": [-414, -222, -73, null], "600 K": [-501, -305, -125, null], "900 K": [-536, -350, -161, null]}}, "conductivity_over_relaxation_time_1e18_per_ohm_m_s": {"300 K": [0.063, 0.62, 5.8, null], "600 K": [0.059, 0.59, 5.5, null], "900 K": [0.061, 0.55, 5.2, null]}, "conductivity_over_relaxation_time_by_axis_1e18_per_ohm_m_s": {"best conducting": {"300 K": [0.096, 0.95, 8.6, null], "600 K": [0.089, 0.88, 8.2, null], "900 K": [0.088, 0.82, 7.7, null]}, "second": {"300 K": [0.073, 0.72, 6.6, null], "600 K": [0.068, 0.68, 6.4, null], "900 K": [0.074, 0.65, 6.2, null]}, "third": {"300 K": [0.021, 0.21, 2.1, null], "600 K": [0.02, 0.2, 2.0, null], "900 K": [0.02, 0.19, 1.8, null]}}, "undoped_seebeck_coefficient_microvolt_per_K": {"600 K": -319, "900 K": -248}, "undoped_seebeck_coefficient_with_scattering_by_density_of_states_microvolt_per_K": {"600 K": -762, "900 K": -517}, "undoped_seebeck_coefficient_by_axis_microvolt_per_K": {"best conducting": {"600 K": 99, "900 K": 39}, "second": {"600 K": -817, "900 K": -594}, "third": {"600 K": -878, "900 K": -574}}, "undoped_conductivity_over_relaxation_time_1e18_per_ohm_m_s": {"600 K": 0.00057, "900 K": 0.021}, "undoped_conductivity_over_relaxation_time_by_axis_1e18_per_ohm_m_s": {"best conducting": {"600 K": 0.00093, "900 K": 0.035}, "second": {"600 K": 0.00063, "900 K": 0.024}, "third": {"600 K": 0.00014, "900 K": 0.0055}}, "undoped_carriers_of_each_sign_per_cm3": {"600 K": 6600000000000000.0, "900 K": 2.8e+17}, "fermi_level_above_the_conduction_band_bottom_eV": {"300 K": [-0.06, 0.01, 0.14, null], "600 K": [-0.17, -0.05, 0.12, null], "900 K": [-0.3, -0.13, 0.09, null]}, "conductivity_mass_in_electron_masses": {"300 K": [0.45, 0.45, 0.49, null], "600 K": [0.48, 0.48, 0.51, null], "900 K": [0.51, 0.51, 0.54, null]}, "seebeck_mass_in_electron_masses": {"300 K": [0.51, 0.52, 0.52, null], "600 K": [0.52, 0.52, 0.53, null], "900 K": [0.53, 0.53, 0.54, null]}, "highest_power_factor_over_relaxation_time_1e10_W_per_m_K2_s": {"300 K": 3.4, "600 K": 9.1, "900 K": 16}, "doping_at_that_power_factor_per_cm3": {"300 K": 3e+19, "600 K": 8e+19, "900 K": 1e+21}, "seebeck_coefficient_at_that_power_factor_microvolt_per_K": {"300 K": -136, "600 K": -140, "900 K": -69}, "with_a_coefficient_of_at_least_100_microvolt_per_K": {"highest_power_factor_over_relaxation_time_1e10_W_per_m_K2_s": {"900 K": 16}, "doping_at_that_power_factor_per_cm3": {"900 K": 2e+20}, "seebeck_coefficient_at_that_power_factor_microvolt_per_K": {"900 K": -140}}, "gap_of_these_bands_eV": 0.97}, "ground_state": {"method": "r²SCAN", "program": "dft", "energy_above_hull_meV_per_atom": 24, "magnetic_order": "none"}, "notes_on_the_results": {"notes": ["The undoped crystal's own electrons and holes change the coefficient by 10 μV/K or more up to 10¹⁸ per cm³ at 900 K, and the second set's often at heavier doping and lower temperature too. Those values hang on the gap, and on giving electrons and holes the same relaxation time. r²SCAN usually makes a gap too narrow.", "The bands have a gap of 0.97 eV, against a gap of 0.98 eV without spin–orbit coupling.", "Within 0.3 eV of their bottom, the conduction bands have minima at the zone-boundary point k = (0, 0, 0.5) (one valley). Here k is in the reciprocal axes of the conventional cell. Valleys with a barrier of under 15 meV between them count as one. Where two bands cross, the interpolation can make the crossing look like a valley.", "The sums count the calculated bands' states within 1.2 eV of the band edges, with BoltzTraP2's limit on the Fermi function's argument (fd._FD_XMAX) set to 60. For the second set, our script finds the mean squared velocity at each energy in bins of 0.005 meV, on up to eight randomly shifted k-meshes.", "BoltzTraP2 interpolated the bands from 446 k-points that symmetry leaves distinct, and misses further points near the edges by about 1 meV. The crystal's lattice planes lie up to 8.5 Å apart, so each k-point near a band edge was put on a line of 12 across the zone, at right angles to those planes. As a check, the sums were repeated with lines of half as many, and with a Fourier series that is smoother from one line to the next, each time with other random shifts. That changes the given tables of Seebeck coefficients and conductivities by 1% or less, with a coefficient's size taken as at least 86 μV/K and at most 500.", "The undoped values hang on the gap, and the coefficient above all on the assumption that electrons and holes have the same relaxation time. At 600 K they hold only for a perfect crystal, since a real one's defects can outnumber so few carriers. At 300 K so few carriers cross the gap that they aren't given.", "A null Seebeck coefficient at one doping is where the Fermi level would lie over 0.5 eV beyond the gap, which wasn't calculated.", "The highest power factor is sought among the dopings of 10¹⁷ to 10²¹ per cm³ that give the coefficient the carriers' own sign, and leave the Fermi level within 0.5 eV of the gap. At 900 K it is still rising at one of those limits. At 900 K its coefficient is under 100 μV/K in size, so the carriers' own conduction of heat would leave a poor thermoelectric."]}, "run_times": {"this_property": ["r²SCAN+SOC single point with band energies, 3 runs (12 atoms, 36 k-points): from 19 s (bands at 48 k-points) to 52 s (bands at 145 k-points) on 16 vCPUs, summing to 1.8 min.", "r²SCAN+SOC single point with band energies (12 atoms, 36 k-points, bands at 191 k-points): 1.8 min on 16 vCPUs (Intel Xeon).", "BoltzTraP2, band interpolation and Boltzmann transport, 3 runs (12 atoms, 8 bands): from 10 s to 12 s (both of those: 446 irreducible k-points) on 4 vCPUs (Intel Xeon), summing to 32 s.", "BoltzTraP2, band interpolation and search for valleys (12 atoms, 8 bands, 261 irreducible k-points): 2 s on 4 vCPUs (Intel Xeon).", "Together these used 60 vCPU-minutes."]}}